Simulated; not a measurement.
{"formula": "PrPO4", "space_group": "P2_1/c", "property": "band gap under pressure", "method": {"name": "r²SCAN, from cells of slightly less and more volume with the shape and atoms relaxed, at 0 K", "program": "our DFT code", "known_error": "In our tests of r²SCAN on nine mostly stiff crystals without moments, the gap's dE/d ln V was on average 1.0 eV from the measured one and its dE/dP 7 meV per GPa, though a soft crystal's error per GPa can be many times that; none of those tests used our PAW files with 4f in the core."}, "notes": ["With 4f held in the core, the band edges are those of the other electrons, and the real crystal may have a 4f level between them.", "The remaining notes are on the crystal's structure and ground state.", "Pr is calculated as trivalent, with its 4f electrons held in the core, so their moment and levels are left out. Its PAW file is pslibrary's, regenerated with an added f projector that was set by agreement with VASP.", "Pr's filled 4f level can really lie above the anions' bands, and narrow the gap greatly.", "The gap in r²SCAN is usually too narrow, unless a real 4f level lies inside it."], "caution": "The crystal's structure or ground state is in some doubt; see the notes after the results.", "values": {"gap_slope_with_pressure_meV_per_GPa": 34.9, "gap_slope_with_log_volume_eV": -4.22, "least_direct_gap_slope_with_log_volume_eV": -4.82, "hydrostatic_bulk_modulus_GPa": 121}, "structure": {"cell": {"a": 6.453, "b": 7.034, "c": 8.215, "beta": 126.29}, "sites": [["Pr", "4e", 0.1823, 0.1583, 0.282], ["P", "4e", 0.3091, 0.6627, 0.1965], ["O", "4e", 0.1179, 0.6684, 0.6191], ["O", "4e", 0.1931, 0.5062, 0.2506], ["O", "4e", 0.3335, 0.6056, 0.0275], ["O", "4e", 0.4153, 0.2129, 0.1262]], "relaxed_in": "r²SCAN", "starting_structure": "a measured one from the Crystallography Open Database"}, "ground_state": {"method": "r²SCAN", "program": "our DFT code", "energy_above_hull_meV_per_atom": 0, "band_gap_eV": 6.3, "magnetic_order_without_4f_moments": "none"}, "notes_on_the_results": {"notes": ["With 2% less and more volume (steps of 0.02 in ln V), and the shape and atoms relaxed, the pressure changes by +2.54 and −2.29 GPa, which is a bulk modulus of 121 GPa. Each 1% of volume changes a by 0.24%, b by 0.34% and c by 0.23%, and the angles too.", "The r²SCAN gap changes by +85 meV when squeezed and by −84 meV when stretched, so dE/d ln V is −4.22 eV and dE/dP is 34.9 meV per GPa.", "The least direct gap changes by +99 meV when squeezed and by −94 meV when stretched, so its dE/d ln V is −4.82 eV and its dE/dP is 39.9 meV per GPa.", "The remaining notes are on the crystal's structure and ground state.", "Only estimates put some other structures of this formula higher, so one may still be lower. They rest partly on a stored DFT result in VASP's r²SCAN, shifted by a fit to the scale of our DFT code's r²SCAN, and partly on a structure that a learned potential relaxed, and DFT didn't."]}, "run_times": {"this_property": ["Our DFT code, r²SCAN relaxation in a fixed cell, 7 runs (24 atoms, 126 k-points): from 20 s (3 steps) to 35 s (5 steps) on 16 vCPUs (AMD EPYC), summing to 3.4 min.", "Our DFT code, r²SCAN single point with band energies, 3 runs (24 atoms, 36 k-points): from 10 s (bands at 60 k-points) to 14 s (bands at 55 k-points) on 16 vCPUs (AMD EPYC), summing to 34 s.", "Together these used 63 vCPU-minutes."]}}